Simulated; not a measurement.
{"formula": "SnO2", "space_group": "P4_2/mnm", "property": "the elastic constants, and the bulk, shear and Young's moduli", "method": {"name": "small strains, starting from the crystal as relaxed in PBE+D3", "program": "our DFT code", "run_in": "PBE+D3", "as_run": ["Our DFT code strained the relaxed crystal, in PBE+D3."], "in_general": "The cell is strained slightly along each independent direction, its atoms are relaxed, and the elastic constants are read from the stresses, in the ground state's own method and magnetic order. The moduli are Hill's means for a dense polycrystal at 0 K. They say how a perfect crystal gives at first, and nothing of when it yields or breaks. Our DFT code, VASP or ABINIT gives the forces and stresses, and our own scripts fit the constants to them. Outside our DFT code they also relax the atoms, and they correct VASP's stress for its cutoff."}, "notes": ["Our DFT code strained the relaxed crystal, in PBE+D3."], "caution": "Some of these results are doubtful; see the notes after them.", "structure": {"cell": {"a": 4.794, "c": 3.23}, "sites": [["Sn", "2a", 0, 0, 0], ["O", "4f", 0.3062, 0.3062, 0]], "relaxed_in": "PBE+D3", "starting_structure": "a measured one from the Crystallography Open Database"}, "values": {"bulk_modulus_in_GPa": 182, "shear_modulus_in_GPa": 86, "Young's_modulus_in_GPa": 222}, "notes_on_the_results": {"notes": ["Elastic constants in GPa (atoms relaxed under strains of about 1%, x along a and y in the plane of a and b): C₁₁ = 219, C₁₂ = 154, C₁₃ = 135, C₃₃ = 387, C₄₄ = 87.4, C₆₆ = 188.", "A polycrystal, by Hill's mean: bulk modulus 182 GPa, shear modulus 85.7 GPa, Young's modulus 222 GPa, Poisson's ratio 0.30. The crystal is so anisotropic that the mean is only a rough guide, since Reuss's and Voigt's bounds put the shear modulus between 72.1 and 99.4 GPa."]}, "run_times": {"this_calculation": ["Our DFT code, PBE+D3 relaxation in a fixed cell for the elastic constants, 2 runs (6 atoms, 648 k-points, 4 steps): 7 to 9 s each on 16 vCPUs (Intel Xeon).", "Our DFT code, PBE+D3 relaxation in a fixed cell for the elastic constants, 2 runs (6 atoms, 648 k-points, 3 steps): 16 to 55 s each on 4 vCPUs (Intel Xeon).", "Together these used 9.0 vCPU-minutes."]}}